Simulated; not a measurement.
{"formula": "FeIr2", "space_group": "P-3m1", "property": "relaxed structure and formation energy", "method": {"name": "r²SCAN", "program": "dft", "known_error": "On magnetic metals in our tests, it missed measured formation enthalpies by 0.08 eV per atom and volumes by 2% on average. Its competing phases and elements may have used any of our builds. Put on one zero, their energies agreed within 0.13 meV per atom in nine of ten, but about one magnetic run in fifty ended in another state."}, "notes": ["A learned potential took the relaxation's first steps, and DFT finished it. No distortion of lower symmetry was looked for, except any that an order of spins or orbitals brings, so the crystal may be unstable against one.", "The values with spin–orbit coupling rest on a further run, with no atom moved and the spins started along c. All the others leave it out.", "The hull is built from a list of measured and predicted phases of these elements, in the same method. Most of those were relaxed by a learned potential and then loosely by DFT, which in a few left the potential's cell as it was.", "In our tests the cohesive energies of 22 transition metals missed by 0.4 eV per atom on average, and a compound carries its elements' errors in proportion.", "The states at the Fermi level are averaged over about 0.1 eV.", "The formation energy is relative to ferromagnetic bcc Fe and fcc Ir.", "r²SCAN puts the magnetic metals Cr, Fe and Co too low in energy beside many of their compounds, so one that has been made can seem unstable, most of all where that element is among its competing phases. In our tests, the formation energies of CoSb, Co₂P, Zr₂Co, HfCo₂, FeGe, FeSi and Cr₃Si lay about 0.1 to 0.2 eV per atom above measured ones, but those of Pt's alloys with Cr or Fe (CrPt₃, FePt, FePt₃ and Fe₃Pt) lay about as far below.", "r²SCAN can give a metal moments that are too large, or that the real one lacks, and can choose the wrong order."], "caution": "Some of these results are doubtful; see the notes after them.", "structure": {"cell": {"a": 2.701, "c": 6.473}, "sites": [["Fe", "1a", 0, 0, 0], ["Ir", "2d", "1/3", "2/3", 0.322]], "relaxed_in": "r²SCAN", "before_relaxation": {"source": "a calculated one from the Alexandria database", "space_group": "P-3m1", "cell": {"a": 2.71, "c": 6.497}, "sites": [["Fe", "1a", 0, 0, 0], ["Ir", "2d", "1/3", "2/3", 0.3225]]}}, "values": {"formation_energy_eV_per_atom": -0.048, "energy_above_hull_meV_per_atom": 95, "cohesive_energy_eV_per_atom": 6.35, "band_gap_eV": 0.0, "states_at_fermi_level_per_eV_per_atom": 1.1, "unenhanced_sommerfeld_coefficient_mJ_per_K2_per_mol_of_atoms": 2.6, "density_g_per_cm3": 17.87, "volume_Å3_per_atom": 13.63, "magnetic_order": "antiferromagnetic", "kind_of_order_is_decided_in_this_method": false, "net_moment_μB_per_formula_unit": 0.0, "formation_energy_with_spin_orbit_eV_per_atom": -0.056, "band_gap_with_spin_orbit_eV": 0.0, "states_at_fermi_level_with_spin_orbit_per_eV_per_atom": 1.1, "dimensions_of_bonding": 3, "is_polar": false, "nearest_neighbours_Å": {"Fe–Ir": 2.6}, "neighbours": {"Fe": "6 Ir at 2.60 Å and 6 Fe at 2.70 Å [cuboctahedron]", "Ir": "3 Fe at 2.60 Å and 9 Ir (6 at 2.70 and 3 at 2.78 Å) [cuboctahedron]"}, "lowest_mixture_of_other_formulas": [{"formula": "FeIr", "space_group": "Pm-3m", "share_of_atoms": 0.556, "formation_energy_eV_per_atom": -0.2, "structure_is_by_analogy": true}, {"formula": "FeIr7", "space_group": "Fm-3m", "share_of_atoms": 0.444, "formation_energy_eV_per_atom": -0.071, "structure_is_from": "Alexandria"}], "energy_above_that_mixture_meV_per_atom": 95}, "notes_on_the_results": {"notes": ["Another structure of this formula, one from Alexandria in space group C2/m, lies 45 meV per atom below the crystal. That structure has a formation energy of −0.093 eV per atom and 13.6 Å³ per atom, and is listed with 6 atoms in its primitive cell. On its own mesh of k-points, that structure's gap is zero in r²SCAN.", "The magnetic order is undecided, since the lowest states are too close to rank with confidence."]}, "run_times": {"relaxation_and_ground_state": ["The learned potential PET-OMat, first guess at the structure, which DFT may not use (3 atoms): 9 s on 4 vCPUs (AMD EPYC).", "r²SCAN single point, 9 runs: from 4 s (3 atoms, 243 k-points, spin-polarised) to 23 s (6 atoms, 576 k-points, spin-polarised, light settings) on 4 vCPUs (Intel Xeon), summing to 98 s.", "r²SCAN single point, 5 runs (spin-polarised): from 9 s to 27 s (both of those: 12 atoms, 288 k-points, light settings) on 16 vCPUs (Intel Xeon), summing to 83 s.", "r²SCAN relaxation (3 atoms, 1,125 k-points, spin-polarised, 5 steps): 17 s on 4 vCPUs (Intel Xeon).", "r²SCAN relaxation, 6 runs (spin-polarised): from 11 s (6 atoms, 480 k-points, 5 steps) to 43 s (12 atoms, 240 k-points, 7 steps) on 16 vCPUs (Intel Xeon), summing to 2.1 min.", "r²SCAN single point with band energies (6 atoms, 3,042 k-points, bands at 297 k-points, spin-polarised): 19 s on 16 vCPUs (Intel Xeon).", "r²SCAN single point with density of states (6 atoms, 324 k-points, 2,592-point k-mesh for the density of states, spin-polarised): 15 s on 16 vCPUs (Intel Xeon).", "r²SCAN+SOC single point with density of states (6 atoms, 324 k-points, 2,592-point k-mesh for the density of states): 44 s on 16 vCPUs (Intel Xeon).", "Together these used 85 vCPU-minutes."]}}